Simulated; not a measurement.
{"conductor": "RhSi (B20)", "space_group": "P2_13 (198)", "shape": "a free-standing wire along [110]", "atoms_in_the_bare_cut's_repeat": "Rh15Si15", "nominal_diameter_nm_at_r²SCAN's_lattice": 0.86, "series": ["The wires of RhSi (B20) along [110]", "Conductors' bare wires of about 0.8 nm in diameter"], "about": "The ballistic conductance counts the channels that are open along the current, with the atoms at rest. It's the most that this perfect periodic structure could pass, with ideal contacts, and isn't a resistivity: a real line conducts far less once it's longer than a mean free path, and roughness can scatter its surface's states most.", "method": "Plane-wave PAW DFT in VASP, in r²SCAN, PBEsol, RPBE and PBEsol+SOC, at 450 eV, with the datasets Si and Rh_pv, about 11 Å of vacuum and no dipole correction. The structure is r²SCAN's, and in PBEsol and RPBE it's scaled evenly to that method's own bulk volume, without being relaxed again. PBEsol+SOC adds spin–orbit coupling to PBEsol's converged potential, without further self-consistency. The self-consistent run, which gives the work function, has a Gaussian smearing of 0.06 eV, and k-points that span 60 Å or more. In its fixed potential we took the bands and their slopes at 36 k-points in r²SCAN, on a mesh that is 3 times as fine near the Fermi level. Our own script then continued each level linearly across its cell of that mesh, found the chemical potential at 300 K, and averaged the number of open channels over the electrons' energies. The bulk's values are calculated likewise, along the same direction. The nominal diameter and cross-section are those of a cylinder that holds the conductor's atoms at the bulk's mean volume for an atom. The excess energy is at 0 K, over as much of the bulk crystal as its atoms make. 1 fΩ m² is 10⁻¹⁵ Ω m², and one quantum is 77.5 µS.", "structure_found_by": "Of the round cuts of about this diameter through the crystal, we took the one that breaks the fewest bonds for its girth and keeps near the formula, by a count of bonds and not by DFT. It keeps r²SCAN's bulk lattice along its axis, in the shortest repeat. PBEsol relaxed all its atoms, both as cut and from a shaken start with no symmetry. The shaken one ended no lower, to within 9 meV, so r²SCAN then relaxed the other. Longer repeats and other packings weren't searched, so it needn't be the lowest form, and a real wire might reconstruct or break up. r²SCAN's relaxation has 0.1 eV of smearing, and k-points that span 40 Å or more. With those it also tried a start with parallel moments and one with mixed signs. No moment of 0.1 μB stayed that lowers the cell by 3 meV. r²SCAN's final run at that structure had no spin and a conductance along [110] of 0.211 per fΩ m². Another start ended 4 meV lower, with a largest moment of 0.16 μB and a conductance along [110] of 0.184 per fΩ m². On k-points that span 150 Å, a new start gained 4.3 meV at best. We then relaxed it once more, from that other start, with those k-points and the final run's smearing, and with each stage taking the last one's density. It then lay 5 meV below the first of those two states. The results are all at this last structure, where the other methods start from its moments, and take a start from larger ones only if it ends over 3 meV lower. Another magnetic order may be lower still.", "tests": "Our sums gave free electrons' exact conductance within 1% in one, two and three dimensions, but they can miscount at a node or a small gap, usually upwards, unless the mesh there is very fine. Several metals' bulk conductances are within about 1% of those that a second code, our DFT code, gave by another method, and CoSi's and CuAl2's within 3%. A finer mesh moved most tested bulks' by at most about 1%. In six wires, of Cu, Ru, Mo, NiAl, CoSi and NbAs, a cutoff of 600 eV, 5 Å more vacuum or denser k-points in the self-consistent run moved r²SCAN's conductance by at most 1.3%, its excess energy by 0.2% and its work function by 0.09 eV (2%). Two other settings matter more. ", "lab_check": "The conductance hasn't been checked against measurements. The work functions missed our check, on 24 clean faces of ten elements, in films of 1.5 nm or more, against Derry, Kern and Worth's recommended values (as arXiv:1902.07811 quotes them). On average r²SCAN's were 0.28 eV (5.9%) off, PBEsol's 0.20 eV (4.2%) and RPBE's 0.41 eV (8.7%), mostly too low, where our mark was 5%. Their changes between faces were 38 to 43% off, against a mark of 35%, though about 89% had the right sign.", "doubts": ["Some of these results are doubtful; see the notes after them."], "results": {"r²SCAN": {"ballistic_conductance_along": {"[110]": {"in_quanta_of_2e2_over_h": 1.37, "per_area_of_the_cross_section_per_fOhm_m2": 0.182, "the_bulk's_per_fOhm_m2": 0.0981, "over_the_bulk's": 1.85, "quanta_with_the_chemical_potential_shifted_by_eV": {"-0.2": 1.54, "-0.1": 0.819, "+0.1": 1.04, "+0.2": 1.33}, "percent_in_the_up_spin": 37, "conductivity_over_the_bulk's_if_all_states_had_one_lifetime": 1.08}}, "density_of_states_at_the_chemical_potential_per_eV_and_atom_of_the_conductor": 0.359, "the_bulk's_density_of_states": 0.126, "work_function_eV": 4.75, "excess_energy_eV_per_atom": 0.762, "excess_energy_per_nominal_surface_J_m2": 2.04, "moments_in_the_atoms'_spheres_muB": {"least": 0.0, "most": 0.16, "sum": 0.41}}, "PBEsol": {"lengths_scaled_by": 0.9973, "ballistic_conductance_along": {"[110]": {"in_quanta_of_2e2_over_h": 1.39, "per_area_of_the_cross_section_per_fOhm_m2": 0.186, "the_bulk's_per_fOhm_m2": 0.101, "over_the_bulk's": 1.84, "quanta_with_the_chemical_potential_shifted_by_eV": {"-0.2": 1.56, "-0.1": 0.797, "+0.1": 0.911, "+0.2": 1.46}, "conductivity_over_the_bulk's_if_all_states_had_one_lifetime": 0.788}}, "density_of_states_at_the_chemical_potential_per_eV_and_atom_of_the_conductor": 0.543, "the_bulk's_density_of_states": 0.132, "work_function_eV": 4.78, "excess_energy_eV_per_atom": 0.831, "excess_energy_per_nominal_surface_J_m2": 2.24, "moments_in_the_atoms'_spheres_muB": "none"}, "RPBE": {"lengths_scaled_by": 1.0112, "ballistic_conductance_along": {"[110]": {"in_quanta_of_2e2_over_h": 1.42, "per_area_of_the_cross_section_per_fOhm_m2": 0.185, "the_bulk's_per_fOhm_m2": 0.104, "over_the_bulk's": 1.78, "quanta_with_the_chemical_potential_shifted_by_eV": {"-0.2": 1.65, "-0.1": 0.893, "+0.1": 0.813, "+0.2": 1.5}, "conductivity_over_the_bulk's_if_all_states_had_one_lifetime": 0.811}}, "density_of_states_at_the_chemical_potential_per_eV_and_atom_of_the_conductor": 0.535, "the_bulk's_density_of_states": 0.147, "work_function_eV": 4.59, "excess_energy_eV_per_atom": 0.634, "excess_energy_per_nominal_surface_J_m2": 1.66, "moments_in_the_atoms'_spheres_muB": "none"}, "PBEsol+SOC": {"lengths_scaled_by": 0.9973, "ballistic_conductance_along": {"[110]": {"in_quanta_of_2e2_over_h": 1.47, "per_area_of_the_cross_section_per_fOhm_m2": 0.197, "the_bulk's_per_fOhm_m2": 0.099, "over_the_bulk's": 1.99, "quanta_with_the_chemical_potential_shifted_by_eV": {"-0.2": 1.43, "-0.1": 0.832, "+0.1": 0.986, "+0.2": 1.5}, "conductivity_over_the_bulk's_if_all_states_had_one_lifetime": 0.862}}, "density_of_states_at_the_chemical_potential_per_eV_and_atom_of_the_conductor": 0.528, "the_bulk's_density_of_states": 0.131}}, "agreement_on_the_conductance_per_area": {"[110]": {"range_across_methods_as_percent_of_their_mean": 8, "it_is": "above the bulk's in every method"}}, "inside_the_wire": {"about": "In r²SCAN. The shares of the conductance along [110] weigh each state by its projections on the atoms' spheres, which favour d orbitals.", "a_bond_joins_atoms_of_the_ideal_cut_within_A": 2.98, "percent_of_the_bulk's_bonds_lost": 29, "mean_change_in_a_bond's_length_percent": -1.9, "widest_distance_across_between_nuclei_A": 7.7, "percent_of_atoms_that_lost_a_bond": 80, "percent_of_the_conductance_on_those": 80}, "structure_in_r²SCAN": {"repeat_A": [[6.6266, 0.0, 0.0]], "currents'_directions": {"[110]": [1.0, 0.0, 0.0]}, "atoms_A": [["Rh", 0.995, 4.867, 7.66], ["Si", 5.629, 4.784, 9.137], ["Rh", 3.272, 5.674, 8.964], ["Si", 3.314, 3.729, 7.574], ["Si", 1.584, 4.232, 9.902], ["Rh", 5.046, 5.415, 6.88], ["Si", 6.032, 2.945, 6.654], ["Si", 2.684, 6.557, 6.703], ["Rh", 0.707, 6.608, 9.825], ["Rh", 4.114, 3.106, 9.988], ["Si", 0.027, 7.174, 7.551], ["Rh", -0.019, 2.552, 8.93], ["Rh", 1.67, 2.347, 6.669], ["Rh", 4.88, 5.387, 11.298], ["Si", 5.058, 7.324, 9.903], ["Si", 1.734, 4.169, 5.182], ["Rh", 4.364, 7.988, 7.73], ["Rh", 4.142, 1.6, 7.762], ["Si", 2.207, 8.067, 8.728], ["Si", 2.182, 1.536, 9.006], ["Rh", 0.58, 6.342, 5.382], ["Rh", 4.052, 3.21, 5.433], ["Si", 6.124, 3.094, 11.282], ["Si", 2.661, 6.301, 11.329], ["Si", 5.563, 4.792, 4.578], ["Rh", 0.971, 4.84, 12.077], ["Rh", 1.693, 2.287, 11.151], ["Si", 3.151, 3.871, 12.096], ["Rh", 3.371, 5.826, 4.604], ["Si", 4.988, 7.377, 5.437]], "their_moments_muB": [0.02, 0.0, 0.01, 0.0, 0.0, 0.02, 0.0, 0.0, 0.01, 0.06, 0.0, 0.01, 0.02, 0.02, 0.0, 0.0, 0.03, 0.16, 0.01, 0.0, 0.01, 0.02, 0.0, 0.0, 0.0, 0.0, 0.0, 0.0, 0.01, 0.0]}, "notes_on_the_results": {"doubts": ["It has moments in r²SCAN, unlike the bulk in these runs. r²SCAN tends to overestimate a metal's moments, so they may be too large or spurious.", "The methods differ by over half on the largest moment, which is part of their spread.", "In r²SCAN two starts ended in different states of the spins, and this is the lowest that we found."]}, "run_times": ["r²SCAN relaxation of a bulk crystal, in VASP, 2 runs (8 atoms): 53 to 181 s each on 16 vCPUs (AMD EPYC).", "r²SCAN bands of a bulk crystal, in VASP (8 atoms): 1,156 s on 32 vCPUs (Intel Xeon).", "PBEsol relaxation of a bulk crystal, in VASP, 2 runs (8 atoms): 17 to 56 s each on 16 vCPUs (AMD EPYC, Intel Xeon).", "PBEsol bands of a bulk crystal, in VASP (8 atoms): 539 s on 32 vCPUs (AMD EPYC).", "RPBE relaxation of a bulk crystal, in VASP, 2 runs (8 atoms): 51 to 68 s each on 16 vCPUs (AMD EPYC, Intel Xeon).", "RPBE bands of a bulk crystal, in VASP (8 atoms): 1,160 s on 32 vCPUs (Intel Xeon).", "PBEsol bands with spin–orbit coupling of a bulk crystal, in VASP (8 atoms): 4,425 s on 32 vCPUs (Intel Xeon).", "PBEsol relaxation of a wire, in VASP, 2 runs (30 atoms): 657 to 854 s each on 32 vCPUs (AMD EPYC, Intel Xeon).", "r²SCAN relaxation of a wire, in VASP (30 atoms): 1,161 s on 32 vCPUs (AMD EPYC).", "r²SCAN single point of a wire, in VASP, 7 runs (30 atoms): 603 to 3,305 s each on 32 vCPUs (AMD EPYC, Intel Xeon).", "r²SCAN bands of a wire, in VASP, 2 runs (30 atoms): 2,334 to 5,523 s each on 32 vCPUs (AMD EPYC).", "r²SCAN single point of a bulk crystal, in VASP (8 atoms): 615 s on 16 vCPUs (AMD EPYC).", "PBEsol bands of a wire, in VASP, 2 runs (30 atoms): 1,328 to 2,295 s each on 32 vCPUs (AMD EPYC).", "PBEsol single point of a bulk crystal, in VASP (8 atoms): 255 s on 16 vCPUs (AMD EPYC).", "RPBE bands of a wire, in VASP, 2 runs (30 atoms): 1,867 to 2,868 s each on 32 vCPUs (AMD EPYC, Intel Xeon).", "RPBE single point of a bulk crystal, in VASP (8 atoms): 436 s on 16 vCPUs (AMD EPYC).", "PBEsol bands with spin–orbit coupling of a wire, in VASP, 2 runs (30 atoms): 3,766 to 6,499 s each on 32 vCPUs (AMD EPYC).", "r²SCAN relaxation and then bands of a wire, in VASP (30 atoms): 7,401 s on 32 vCPUs (AMD EPYC).", "PBEsol single point of a wire, in VASP (30 atoms): 501 s on 32 vCPUs (AMD EPYC).", "RPBE single point of a wire, in VASP (30 atoms): 448 s on 32 vCPUs (AMD EPYC)."]}